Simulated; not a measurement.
{"formula": "LaMg", "space_group": "Pm-3m", "property": "relaxed structure and ground state", "method": {"name": "revPBE", "program": "dft", "in_general": "The crystal is relaxed with density functional theory in a plane-wave PAW code, using revPBE, a GGA functional, with spin. DFT starts from a learned potential's guess (PET-MAD or PET-OMat) where that lies near the starting structure, and from the starting structure too where the guess goes far. A few collinear magnetic orders are tried wherever a moment survives, and the relaxation keeps the starting symmetry unless such an order lowers it. All this is at 0 K, for perfectly ordered crystals, without zero-point energy, spin–orbit coupling, a Hubbard U or long-range dispersion forces."}, "values": {"volume_Å3_per_atom": 32.1, "density_g_per_cm3": 4.22, "formation_energy_eV_per_atom": -0.121, "band_gap_eV": 0.0, "magnetic_order": "none"}, "structure": {"cell": {"a": 4.004}, "sites": [["La", "1a", 0, 0, 0], ["Mg", "1b", 0.5, 0.5, 0.5]], "relaxed_in": "revPBE", "starting_structure": "a measured one from the Crystallography Open Database", "before_relaxation": {"space_group": "Pm-3m", "cell": {"a": 3.97}, "sites": [["La", "1a", 0, 0, 0], ["Mg", "1b", 0.5, 0.5, 0.5]]}}, "measured": ["Measured at an unlisted temperature: a = 3.970 Å (Iandelli and Palenzona, Journal of the Less-Common Metals 9, 1, 1965; COD 1523871). The relaxed volume is 2.6% larger."], "notes_on_the_results": {"notes": ["Relaxed LaMg: space group Pm-3m, 2 atoms in the primitive cell, 32.10 Å³ per atom, 4.22 g/cm³", "Neighbours: La has 8 Mg at 3.47 Å and 6 La at 4.00 Å. Mg has 8 La at 3.47 Å [cube].", "Formation energy: −0.121 eV per atom, from double hcp La (space group P6_3/mmc) and hcp Mg (space group P6_3/mmc).", "Magnetism: no moments. No lower state came from starting with parallel or opposed spins.", "Band gap (revPBE): none, so it is a metal. The density of states at the Fermi level, averaged over about 0.1 eV, is 1.15 per eV per atom."]}, "run_times": {"this_calculation": ["revPBE single point, 8 runs: from 3 s (2 atoms, 864 k-points, light settings) to 5 s (4 atoms, 432 k-points, spin-polarised, light settings) on 4 vCPUs, summing to 32 s.", "revPBE relaxation, 2 runs (2 atoms): 5 s (3,456 k-points, 2 steps) and 6 s (1,458 k-points, 4 steps) on 4 vCPUs (Intel Xeon).", "revPBE single point with band energies (2 atoms, 686 k-points, bands at 140 k-points): 5 s on 4 vCPUs (Intel Xeon).", "Together these used 3.2 vCPU-minutes."]}}